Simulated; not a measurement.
{"property": "adsorption energy", "adsorbate": "SiCl2", "adsorbate_name": "silicon dichloride", "adsorbate_formula": "Cl2Si", "surface": "a free monolayer of MoS₂", "definition": "The energy of the slab with one adsorbate, less those of the relaxed clean slab and the free adsorbate, so that a negative one means binding. It has no zero-point, thermal or spin–orbit term.", "method": "Plane-wave PAW DFT, with a dipole correction and Gaussian smearing of 0.01 eV, extrapolated to none. r²SCAN+rVV10 relaxed the slabs at a cutoff of 570 eV with a shifted 2×2 mesh. rev-vdW-DF2, RPBE-D3, HSE06-D3 and ωB97M-V are self-consistent single points on those structures, at 510 eV (570 for ωB97M-V). D3 is the dftd3 library's, with zero damping for RPBE and Becke–Johnson damping for HSE06. The free adsorbate is in a box, at Γ. The DFT code's cutoffs are the middle of a smooth edge, and its single points have its search for lower electronic states. The slab's runs have no spin, and that with the adsorbate was tested for a magnetic state.", "slab": "The sheet has the bulk crystal's lattice, and one atom is held so that it can't drift. Its cell has 32 S and 16 Mo, and one adsorbate on one side, which is 0.72 per nm².", "search": "The learned potential PET-MAD with D3 proposed poses from 80 starts and 24 further moves. DFT took a few steps in 10 trials, and went on to relax 4. The search was for the whole molecule, and didn't look for its reactions, whose products may lie much lower. Starts were put in contact, so a barrier may lie between the gas and a structure here.", "known_errors": "Against 9 measured energies of hydrocarbons, N₂ and CO on graphite or graphene, r²SCAN+rVV10 passed our check. It missed them by 0.01 eV on average (3% of their mean), and changes between like cases by 0.02 eV (7%). The other methods' errors in the energies were 6% in rev-vdW-DF2 and 6% in RPBE-D3. None of those adsorbates had Cl or Si, so this case counts as unchecked. In 76 adsorptions of molecules on silicon and, less often, its oxide and nitride, mostly weak ones, the mean differences from our values corrected to CCSD(T) were 8% (0.05 eV) for r²SCAN+rVV10, 10% for rev-vdW-DF2, 12% for ωB97M-V, 15% for RPBE-D3 and 17% for HSE06-D3. In 70 random cases, two searches that were at least as thorough as this one differed by over 0.05 eV in five (by up to 1.2 eV, or about 50%), and in a sixth only one of them found a minimum with the molecule whole. So a lower structure is missed in a few per cent or more. In 25 cases, 1.3 to 2 times the area moved the energy by 0.02 eV on average (1%), and 0.19 at most. In 27 cases on nine crystalline faces, a slab half as thick again moved it by 0.01 eV on average (1%) and 0.08 at most, but on rutile TiO₂(110) the thickness moved it by up to 0.3 eV (12%).", "adsorption_energy_eV": {"r²SCAN+rVV10": -0.51, "rev-vdW-DF2": -0.49, "RPBE-D3": -0.57, "HSE06-D3": -0.81, "ωB97M-V": -0.45}, "agreement": "The 5 functionals agree on the sign. They span 0.36 eV, or 71% of r²SCAN+rVV10's value.", "in_r²SCAN+rVV10": {"geometry": {"about": "A bond here is a distance within 0.4 Å of the sum of two covalent radii, or 0.3 Å with H, and a partial one within about 0.7 Å.", "binding": "Its Si is near enough to the surface's S for a long or partial bond.", "bonds_to_the_surface": {"adsorbate Si (which had bonds to 2 Cl) to surface S (which had bonds to 3 Mo)": {"ang": [2.65], "bond_index_ICOBI": [0.36]}}, "height_of_its_lowest_Si_over_the_outermost_S_ang": 2.58, "its_most_changed_bonds_free_and_adsorbed_ang": {"Si–Cl": [[2.08, 2.103], [2.079, 2.102]]}, "angles_free_and_adsorbed_deg": {"at its bonded Si": [[101.5], [100.4]]}, "largest_move_in_the_slab_but_for_H_ang": {"S": 0.02}, "shortest_distance_to_its_periodic_images_ang": 9.46}, "parts_of_the_energy_eV": {"straining_the_slab": 0.01, "straining_the_adsorbate": 0.01, "joining_the_two_in_those_shapes": -0.53}, "rVV10's_term_within_the_whole_eV": -0.28, "bader_charges_e": {"net_on_the_adsorbate's_atoms": -0.01, "at_its_closest_bonds_before_and_after": {"adsorbate Si (which had bonds to 2 Cl)": [1.51, 1.51], "surface S (which had bonds to 3 Mo)": [-0.66, -0.74]}}, "dipole_of_the_free_adsorbate_debye": 0.78, "shift_of_the_vacuum_level_on_adsorption_eV": 0.35, "vibrations": {"about": "Harmonic and unscaled. The slab is fixed. Modes against the surface are rough, and those under 100 cm⁻¹ aren't listed.", "free_per_cm": [509, 504, 197], "adsorbed_per_cm": [471, 469, 200, 163], "change_of_zero_point_energy_on_adsorption_eV": 0.02}, "structure": {"about": "In Å, from the slab's nearest atom, with z along the outward normal.", "cell_ang": [[12.693, 0.0, 0.0], [-6.346, 10.992, 0.0], [0.0, 0.0, 24.0]], "adsorbate": ["Si 0.57 0.30 2.58", "Cl -1.31 1.11 3.09", "Cl 0.26 -1.71 3.09"], "nearest_atoms_of_the_slab": ["S 0.00 0.00 0.00", "S -1.59 2.77 -0.01", "S 1.60 -2.76 -0.01", "S 3.18 0.00 0.00", "S 1.58 2.76 0.01", "S -1.59 -2.76 0.01", "S -3.18 0.00 0.01", "Mo 1.59 0.92 -1.54", "Mo 0.00 -1.84 -1.55", "Mo -1.60 0.92 -1.55"]}}, "orbital_levels_from_the_vacuum_eV": {"about": "A thin slab's edges differ from a thick crystal's, and may be those of either face. An empty level within 1.2 eV of the vacuum is left out.", "r²SCAN+rVV10": {"clean_slab_over_the_whole_zone": {"highest_filled": -6.16, "lowest_empty": -4.4}, "free_adsorbate": {"highest_filled": -6.88, "lowest_empty": -3.58}, "clean_slab_on_the_mesh": {"highest_filled": -6.19, "lowest_empty": -4.34}, "with_the_adsorbate_on_the_mesh": {"highest_filled": -6.31, "lowest_empty": -4.69, "shares_of_those_on_the_adsorbate": [0.46, 0.0]}}, "HSE06": {"clean_slab_over_the_whole_zone": {"highest_filled": -6.38, "lowest_empty": -4.23}, "free_adsorbate": {"highest_filled": -7.41, "lowest_empty": -3.29}, "clean_slab_on_the_mesh": {"highest_filled": -6.44, "lowest_empty": -4.16}, "with_the_adsorbate_on_the_mesh": {"highest_filled": -6.65, "lowest_empty": -4.55, "shares_of_those_on_the_adsorbate": [0.37, 0.0]}}}, "runs_below": "They are those on the slab with its adsorbate, and any that ran out of memory. The references' had like inputs, and are left out with their warnings. The first steps were stopped after six on purpose, which the DFT code can call a failure.", "run_times": ["search for poses with the learned potential PET-MAD-S 1.6.0 and D3 (51 atoms): 279 s on 16 vCPUs (Intel Xeon).", "r²SCAN+rVV10 first steps from several poses in the DFT code, 3 runs (51 atoms): 200 to 951 s each on 8 vCPUs (AMD EPYC, Intel Xeon).", "r²SCAN+rVV10 relaxation, 3 runs (51 atoms): 36 to 214 s each on 8 vCPUs (AMD EPYC, Intel Xeon).", "r²SCAN+rVV10 forces at displaced structures, for vibrations, in the DFT code (51 atoms): 619 s on 8 vCPUs (AMD EPYC).", "r²SCAN+rVV10 single point, 2 runs (51 atoms): 376 to 529 s each on 8 vCPUs (AMD EPYC).", "rev-vdW-DF2 and RPBE single points (51 atoms): 84 s on 8 vCPUs (AMD EPYC).", "HSE06 single point (51 atoms): 772 s on 8 vCPUs (AMD EPYC).", "run in the DFT code that needed more memory: 1,867 s on 8 vCPUs (AMD EPYC).", "ωB97M-V single point (51 atoms): 2,105 s on 16 vCPUs (Intel Xeon)."]}